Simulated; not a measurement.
{"property": "capture of carriers at a defect's level", "host": "β-Ga₂O₃", "formula": "Ga2O3", "space_group": "C2/m", "defect": "C on a site of O next to S on a site of O", "symbol": "C_O–S_O", "level": "(+3/+2)", "lies_on": "site 1 of O's 3 kinds (3 Ga at a mean 1.91 Å in the crystal) and site 1 of O's 3 kinds (3 Ga at a mean 1.91 Å in the crystal)", "series": ["Capture at the levels of C_O–S_O in β-Ga₂O₃", "Capture at the (+3/+2) level of C_O in β-Ga₂O₃, alone and with a neighbouring defect", "Capture at the (+3/+2) level of S_O in β-Ga₂O₃, alone and with a neighbouring defect"], "method": "Every value is calculated by DFT, and not measured, in our plane-wave PAW DFT code. Each is under its method's name: the screened hybrid HSE06; DD-r²SCAN, which is r²SCAN with a share of 1/ε∞ = 0.265 of unscreened exact exchange; the middle-range hybrid HISS; or plain r²SCAN, whose gap is too narrow. The cell has 170 sites, on r²SCAN's lattice, with one mean-value k-point and smooth cutoffs centred on 510 eV (HSE06 and HISS) and 540 eV (DD-r²SCAN and r²SCAN). Each charge's start came from a search of many sites, shapes and spins in r²SCAN and HSE06, on an earlier build. HSE06 relaxed those starts. To find two states that a downhill path joins, one charge's structure is then given the other charge and relaxed. Each method relaxed both states at those spins, and followed each along the line through the minima, with closed shells kept unpolarised. Lower electronic states were searched for at both minima's structures, and not at the other points. The points take a looser SCF tolerance than the default, which moved a test's energy by under 0.2 meV. Where the carrier leaves its orbital on the defect, the difference of the two curves is extended as a straight line. Levels have Kumagai and Oba's correction (Phys. Rev. B 89, 195205), and count from that method's own band edges. The ions beyond the cell are added, as a second vibration that a point charge displaces, to the relaxation energies, Huang–Rhys factors, light, barriers and cross-sections. Cross-sections follow Alkauskas, Yan and Van de Walle (Phys. Rev. B 90, 075202), on each method's anharmonic curves. All take HSE06's electron–phonon coupling with the bands within 26 meV of the edge, uncorrected for the cell's charge, and a point charge's Sommerfeld factor at HSE06's harmonic mean mass. That analysis is by our own code. There is no spin–orbit coupling, dispersion term, vibrational entropy or narrowing of the gap by vibrations.", "lab_check": {"result": "This kind missed most of the marks that were set before it was compared with measurements. Only its levels passed. The figures are HSE06's, mostly for Si, Ge and GaN, and no gate oxide or silicon nitride was checked.", "levels": "Passed in HSE06 and DD-r²SCAN, and missed in the other two. 55 of 57 were found, and missed by 0.13 eV on average (10% of the gap), and by up to 0.67. DD-r²SCAN's missed by 0.13, HISS's by 0.18 and r²SCAN's by 0.28. Differences within a host missed by 0.14 eV, which is 90% of their mean size, though those over 0.2 eV had the right sign in 93% of pairs. The only three in oxides (Ga₂O₃ and ZnO) were all about 0.4 eV too shallow (34 to 71% of their depth). HSE06's gaps of GaN and AlN are 8% too narrow, and the other hybrids' 5 to 16% too wide. Oxides' gaps may be further off.", "relaxation_energies": "Missed. 20 were too large by 0.17 eV on average (53% of the measured mean), as an offset and not a factor, and the other hybrids' were larger still. In GaN about 0.07 eV of that comes from how the measured ones are defined. Changes within a host were good to 28%, and those over 0.1 eV had the right sign in 96% of pairs. Ten phonon energies were 37% too low, largely as they leave out the ions beyond the cell.", "light": "Missed. All 16 energies were too low, by 0.45 eV on average (17%; DD-r²SCAN's missed by 12% and HISS's by 11%) and by up to 1.3 in ZnO, though changes over 0.2 eV within a host all had the right sign. Ten widths in GaN were within 11% on average, but their order was unreliable.", "cross_sections": "Missed badly. 30 of 44 got a value. The 16 that release under three times their relaxation energy were off by a median factor of 10, and by up to 10⁵. The other 14 were off by a median factor of about 6,000, and by up to 10¹⁰ or more, nearly all too low, as were all 7 at attractive centres.", "barriers": "Missed. The cross-sections' own had a value for only 11, which missed by 0.02 eV on average, or as much as their size. Of the 16 classical barriers on the curves, 8 were under 0.1 eV, and the rest were 0.12 to 2.3 eV. So a high barrier or a small cross-section here doesn't show that the real capture is slow."}, "known_error": "A random sample, of 69 levels of 25 defects, was repeated in HSE06 in a cell about twice as large, at one k-point. In gaps over 2 eV the levels moved by 0.3% of the gap on average, the relaxation energies by 1.5% of their mean and the barriers by 5% of theirs. In narrower gaps those were 1.3%, 7% and 27%, the last mostly in a few cases. Cross-sections typically moved under twofold, but at worst by over 10⁵ (in Ge). By the later, fuller set of those repeats, about one in nine distances between the minima, and one in seven Huang–Rhys factors, moved by 10% or more. Searching 26 crossings in all coordinates changed their barriers by about 20% of their mean, and lowered 5 by over 0.1 eV. In a small cell, VASP's HSE06 repeated 172 sums of the two relaxation energies to 0.3% of their mean in the wider gaps, and to 0.5% in the narrower. In one more it ended in another electronic state, and was 55% higher. A barrier that rests on an extended curve is rough. Searching 61 defects again, with three times the random moves, found a lower state at 7 of their 183 stable charges (4%).", "definitions": "Q is the mass-weighted distance along the straight line from the higher charge's minimum (x = 0) to the lower's (x = 1). A charge's relaxation energy is its energy at the other's structure above its own minimum. Its phonon energy is from the cell's curvature along Q about that minimum, and its Huang–Rhys factor counts the phonons in its relaxation. A barrier on the curves is the least classical energy at which the two states meet, with the carrier at its band's edge. Tunnelling or a crossing off the line can make a real activation energy far lower, and a repulsive centre's field adds to it. Marcus's is (released − λ)²/4λ, for the mean relaxation energy λ, where the two are within twofold. A capture is inverted if it releases more than the final charge's relaxation energy. Light's energies are vertical ones, between the level and that band's edge. They're given where they lie in the gap and both charges keep the carrier on the defect, and don't show that it glows. A width is at half height, for a Gaussian. It takes one vibration along the line for all those in the cell, and so is narrower than they would give wherever soft and stiff ones both take part. A cross-section is for direct capture by many phonons alone, into one final structure, and is the coefficient over √(3kT/m), with the density-of-states mass. It leaves out capture through excited or hydrogen-like states, other vibrations, Auger capture and light, so a real one can be far larger. The carrier is taken to be in its band, though many oxides trap holes by themselves. A host's atom between the sites, with an empty site beside it, has sometimes just swung aside by about 1 Å, with its bonds whole. A small v is a vacancy.", "notes_with_values_in_HSE06_unless_they_name_another_method": ["In this host HSE06 traps a hole with no defect, about 0.24 eV from its band's edge. So a defect binds one only by as much as its level is deeper than that.", "Some of these results are doubtful; see the notes after them."], "band_gap_eV": {"HSE06": 4.21, "DD-r²SCAN": 5.54, "HISS": 5.39, "r²SCAN": 3.02}, "level_above_valence_band_eV": {"HSE06": 1.64, "DD-r²SCAN": 2.49, "HISS": 2.36, "r²SCAN": 0.82}, "distance_between_the_minima_u½Å": {"HSE06": 4.53, "DD-r²SCAN": 4.67, "HISS": 4.91, "r²SCAN": 4.37}, "longest_move_of_an_atom_Å": {"HSE06": 0.39, "DD-r²SCAN": 0.41, "HISS": 0.43, "r²SCAN": 0.37}, "part_of_each_relaxation_energy_from_ions_beyond_the_cell_eV": 0.3, "states": [{"charge": 3, "net_spin_μB": 1, "structure_in_HSE06": "One S lies 0.34 Å from a 3-fold site of O, with 1 C at 1.73 Å, 3 Ga at 2.26 to 2.42 Å and 1 O at 2.54 Å. One C lies between the sites, with 1 O at 1.38 Å, 1 S at 1.73 Å and 2 Ga at 2.02 to 2.38 Å. A 3-fold site of O is empty, 2.80 Å from the S and 1.50 Å from the C. Those two atoms are 1.73 Å apart. Of the host's other atoms, these have drawn apart: O–Ga from 1.94 to 2.80 Å.", "relaxation_energy_eV": {"HSE06": 1.24, "DD-r²SCAN": 1.4, "HISS": 1.45, "r²SCAN": 1.11}, "phonon_energy_meV": {"HSE06": 19, "DD-r²SCAN": 20, "HISS": 20, "r²SCAN": 18}, "Huang_Rhys_factor": {"HSE06": 54.0, "DD-r²SCAN": 58.0, "HISS": 60.0, "r²SCAN": 48.0}}, {"charge": 2, "net_spin_μB": 0, "structure_in_HSE06": "One S lies 0.51 Å from a 3-fold site of O, with 1 C at 1.79 Å, 3 Ga at 2.22 to 2.46 Å and 1 O at 2.59 Å. One C lies between the sites, with 1 O at 1.47 Å, 1 S at 1.79 Å and 2 Ga at 1.97 to 2.04 Å. A 3-fold site of O is empty, 2.66 Å from the S and 1.53 Å from the C. Those two atoms are 1.79 Å apart.", "relaxation_energy_eV": {"HSE06": 1.72, "DD-r²SCAN": 1.83, "HISS": 1.93, "r²SCAN": 1.6}, "phonon_energy_meV": {"HSE06": 31, "DD-r²SCAN": 33, "HISS": 33, "r²SCAN": 30}, "Huang_Rhys_factor": {"HSE06": 49.0, "DD-r²SCAN": 51.0, "HISS": 53.0, "r²SCAN": 47.0}}], "electron_capture": {"reaction": "C_O–S_O(+3) + e⁻ → C_O–S_O(+2)", "centre": "attractive", "energy_released_eV": {"HSE06": 2.57, "DD-r²SCAN": 3.05, "HISS": 3.03, "r²SCAN": 2.2}, "barrier_on_the_curves_eV": {"r²SCAN": 0.08}, "Marcus's_barrier_eV": {"HSE06": 0.2, "DD-r²SCAN": 0.32, "HISS": 0.26, "r²SCAN": 0.13}, "emitted_light_eV": {"HSE06": 0.85, "DD-r²SCAN": 1.22, "HISS": 1.1, "r²SCAN": 0.61}, "its_width_at_0_K_eV": {"HSE06": 0.5, "DD-r²SCAN": 0.49, "HISS": 0.48}, "absorbed_light_that_frees_the_carrier_eV": {"HSE06": 3.81, "DD-r²SCAN": 4.45, "HISS": 4.48}, "doubts_on_the_cross_section": "An attractive centre often captures much faster through its hydrogen-like states.", "direct_multiphonon_cross_section_at_300_K_cm²": {"HSE06": 8.5e-16, "DD-r²SCAN": 3.7e-18, "HISS": 1.6e-17, "r²SCAN": 8e-15}, "its_range_among_the_hybrids_in_decades": 2.4, "in_HSE06": {"coupling_eV_per_u½Å": 0.012, "coupling_taken_at": "C_O–S_O(+2)", "Sommerfeld_factor_at_300_K": 23.0, "coefficient_at_300_K_cm³_per_s": 1.9e-08, "cross_section_cm²": {"150 K": 5e-16, "450 K": 1.4e-15}, "its_activation_energy_near_300_K_eV": 0.03}}, "hole_capture": {"reaction": "C_O–S_O(+2) + h⁺ → C_O–S_O(+3)", "centre": "repulsive", "energy_released_eV": {"HSE06": 1.64, "DD-r²SCAN": 2.49, "HISS": 2.36, "r²SCAN": 0.82}, "barrier_on_the_curves_eV": {"HSE06": 0.05, "r²SCAN": 0.03}, "Marcus's_barrier_eV": {"HSE06": 0.0, "DD-r²SCAN": 0.12, "HISS": 0.07, "r²SCAN": 0.05}, "emitted_light_eV": {"HSE06": 0.39, "DD-r²SCAN": 1.09, "HISS": 0.91}, "its_width_at_0_K_eV": {"DD-r²SCAN": 0.48, "HISS": 0.49}, "absorbed_light_that_frees_the_carrier_eV": {"HSE06": 3.36, "DD-r²SCAN": 4.32, "HISS": 4.29, "r²SCAN": 2.42}, "doubts_on_the_cross_section": "With the coupling at C_O–S_O(+2) instead, HSE06 gives under 1e-24 cm². A point charge overstates the repulsion of so heavy or weakly screened a carrier.", "direct_multiphonon_cross_section_at_300_K_cm²": {"HSE06": 4.4e-23, "DD-r²SCAN": "under 1e-24", "HISS": "under 1e-24", "r²SCAN": 6.2e-23}, "in_HSE06": {"coupling_eV_per_u½Å": 0.024, "coupling_taken_at": "C_O–S_O(+3)", "Sommerfeld_factor_at_300_K": 2.8e-09, "coefficient_at_300_K_cm³_per_s": 2.6e-16, "cross_section_cm²": {"150 K": "under 1e-24", "450 K": 8.4e-22}, "its_activation_energy_near_300_K_eV": 0.2}}, "agreement_between_methods": {"the_level_lies": {"in the gap's lower half": "HSE06, DD-r²SCAN, HISS and r²SCAN"}, "the_lower_barrier_on_the_curves_is": {"the hole's": "HSE06, DD-r²SCAN, HISS and r²SCAN"}, "the_electron's_capture_is": {"inverted": "HSE06, DD-r²SCAN, HISS and r²SCAN"}, "the_hole's_capture_is": {"inverted": "HSE06, DD-r²SCAN and HISS", "not inverted": "r²SCAN"}, "range_of_λ_among_the_hybrids_as_percent_of_its_mean": 13}, "atoms_in_HSE06": {"orbital_that_takes_the_carrier": "By Löwdin's projections at x = 0.5 and one k-point, which can make like atoms differ, it has 47% on C1 (mostly p), 12% on O1 (mostly p) and 8% on Ga3 (mostly p), and 1% on the half of the atoms that is furthest from the defect.", "bonds_and_near_distances_that_change_most_Å_from_+3_to_+2": ["Ga3–C1 2.375 → 1.968", "Ga3–O1 2.065 → 2.334", "Ga7–O1 1.966 → 1.833", "Ga3–O2 2.035 → 2.130", "Ga8–O3 1.898 → 1.985", "O1–C1 1.384 → 1.466"], "columns": "atom | place at x = 0, in Å from the defect's middle | move to x = 1, in Å | moments at x = 0 and 1, in μB | Bader charges likewise", "nearest_atoms": ["S1 | 1.29 -0.53 -0.45 | -0.16 -0.03 0.11 | 0.08 0.00 | -0.47 -0.60", "C1 | -0.39 -0.36 -0.09 | -0.20 -0.18 0.20 | 0.49 0.00 | -0.02 -0.32", "O1 | -0.90 -1.60 0.26 | -0.12 -0.34 -0.15 | 0.14 0.00 | -1.24 -1.19", "Ga1 | -1.37 0.79 -1.42 | -0.02 -0.13 0.09 | 0.04 0.00 | 1.84 1.78", "Ga2 | -1.30 2.60 1.90 | 0.00 0.01 0.03 | 0.01 0.00 | 2.01 2.01", "Ga3 | -1.41 -0.68 2.04 | 0.11 0.14 -0.09 | 0.05 0.00 | 2.01 1.87", "Ga4 | 2.18 -0.62 1.63 | 0.03 0.01 -0.03 | 0.02 0.00 | 1.89 1.87", "Ga5 | 1.91 1.05 -2.05 | -0.07 -0.03 0.07 | 0.00 0.00 | 1.98 1.98", "Ga6 | 1.89 -2.28 -2.01 | -0.03 0.02 0.03 | 0.02 0.00 | 1.99 1.99", "Ga7 | -1.52 -2.15 -1.52 | -0.05 -0.08 -0.09 | 0.03 0.00 | 1.98 1.98", "O2 | 0.56 -0.64 2.53 | 0.14 0.03 0.13 | 0.02 0.00 | -1.33 -1.34", "Ga8 | -1.30 -3.84 1.89 | 0.04 0.12 -0.12 | 0.00 0.00 | 2.03 2.04", "O3 | -1.42 -5.23 3.18 | 0.01 0.06 -0.06 | 0.00 0.00 | -1.35 -1.35"]}, "curves_in_HSE06": {"columns": "x | Q in u½Å | the cell's energy in eV above its own minimum, of C_O–S_O(+3) | of C_O–S_O(+2). Brackets mark a point that the curve leaves out, as one charge's electrons are changing their state there or before it, and a dash one that wasn't obtained.", "points": ["-1.38 | -6.27 | 2.618 | (5.313)", "-1.07 | -4.86 | 1.431 | 4.003", "-0.77 | -3.48 | 0.655 | 3.050", "-0.41 | -1.87 | 0.164 | 2.233", "0.00 | 0.00 | 0.000 | 1.422", "0.25 | 1.13 | 0.051 | 0.933", "0.50 | 2.27 | 0.210 | 0.478", "0.75 | 3.40 | 0.497 | 0.135", "1.00 | 4.53 | 0.947 | 0.000", "1.26 | 5.72 | 1.635 | 0.180", "1.47 | 6.67 | 2.382 | 0.620", "1.69 | 7.67 | (3.405) | 1.414", "1.92 | 8.71 | – | 2.607"]}, "host_crystal": {"primitive_cell_Å": ["0.0000 3.0398 0.0000", "-1.3888 0.0000 5.6410", "6.1283 -1.5199 0.0022"], "supercell_matrix": [[-2, -2, -1], [-4, 1, 0], [1, -1, -2]], "nearest_image_Å": 12.6, "means_over_directions_in_r²SCAN": {"optical_permittivity": 3.78, "static_permittivity": 11.0, "mean_longitudinal_optical_phonon_meV": 80}, "masses_of_one_band_and_valley_in_HSE06": {"electron": {"density_of_states": 0.27, "harmonic_mean": 0.27}, "hole": {"density_of_states": 3.7, "harmonic_mean": 3.6}}}, "notes_on_the_results": {"notes_with_values_in_HSE06_unless_they_name_another_method": ["In C_O–S_O(+3), C has left its site.", "C_O–S_O(+3) is never the lowest charge (a negative U), by at least 0.04 eV: +4 and +2 are equal at 1.68 eV from the valence band's edge, though their lowest states and its own aren't all on one kind of site.", "In C_O–S_O(+2), C has left its site.", "The search for starts, in HSE06 or r²SCAN, met a state a little under its own lowest C_O–S_O(+2), at this charge or another, in which the host had rearranged further or another defect had formed. That state wasn't taken as a start."]}, "run_times": ["HSE06 relaxation and search for lower electronic states in our DFT code, 3 runs (170 atoms): 26 to 32 s each on one H100.", "HSE06 in our DFT code: both charges' relaxations, the points of both curves, and the searches for lower electronic states (170 atoms): 184 s on one H100.", "HSE06 relaxation of the perfect supercell, and band edges in the primitive cell, in our DFT code (170 atoms): 19 s on one H200.", "HSE06 electron–phonon couplings with the band edges in our DFT code (170 atoms): 159 s on one H100.", "DD-r²SCAN in our DFT code: both charges' relaxations, the points of both curves, and the searches for lower electronic states (170 atoms): 254 s on one H100.", "DD-r²SCAN relaxation of the perfect supercell, and band edges in the primitive cell, in our DFT code (170 atoms): 17 s on one H200.", "HISS in our DFT code: both charges' relaxations, the points of both curves, and the searches for lower electronic states (170 atoms): 296 s on one H100.", "HISS relaxation of the perfect supercell, and band edges in the primitive cell, in our DFT code (170 atoms): 51 s on one H200.", "r²SCAN in our DFT code: both charges' relaxations, the points of both curves, and the searches for lower electronic states (170 atoms): 1,562 s on 32 vCPUs (Intel Xeon Platinum 8259CL).", "r²SCAN relaxation of the perfect supercell, and band edges in the primitive cell, in our DFT code (170 atoms): 20 s on 32 vCPUs (AMD EPYC)."]}